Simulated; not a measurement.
{"formula": "Cd2GeP4", "space_group": "Pnma", "property": "vacancy", "of": {"defect": "Cd vacancy", "charge": 0}, "method": {"name": "r²SCAN supercell, relaxed in a fixed cell", "program": "dft", "known_error": "In 25 pure metals the vacancy's energy was 0.3 eV from the measured one on average and up to 1.1 eV off, and five vacancies other than O's in compounds with a gap were 0.2 to 1.1 eV too low; no alloy or metallic compound was checked, and of magnetic compounds only two oxides, whose O vacancies were 0.3 and 0.9 eV too high."}, "notes": ["It is in a supercell of 84 atoms that repeats every 10.0 Å.", "In the compound the chemical potential of Cd is at most its element's, and wherever it is lower, the vacancy costs less by as much.", "This functional tends to spread holes that may really be localised, with a distortion and a deep level, and no starting structure was made to localise a single one.", "Only the neutral defect was calculated, though in a crystal with a gap a charged one may cost less."], "caution": "Some of these results are doubtful; see the notes after them.", "structure": {"cell": {"a": 7.056, "b": 7.043, "c": 12.35}, "sites": [["Cd", "8d", 0.0914, 0.0185, 0.1331], ["Ge", "4c", 0.418, 0.25, 0.9206], ["P", "4c", 0.0959, 0.25, 0.4168], ["P", "4c", 0.0992, 0.25, 0.9621], ["P", "8d", 0.0433, 0.5151, 0.6708]], "relaxed_in": "r²SCAN", "starting_structure": "a guess, made by putting other elements into another crystal's structure, and relaxing or resizing it with learned potentials"}, "values": {"formation_energy_with_its_atom_put_in_its_element_eV": 1.9, "the_same_with_no_atom_moved_eV": 2.24, "element_as": "hcp Cd (space group P6_3/mmc)", "change_of_net_moment_muB": 0.0}, "ground_state": {"method": "r²SCAN", "program": "dft", "energy_above_hull_meV_per_atom": 31, "magnetic_order": "none"}, "notes_on_the_results": {"notes": ["Relaxing moves the nearest atoms: 4 P by up to 0.17 Å inwards.", "The crystal's gap in r²SCAN is 0.86 eV, and the vacancy leaves 2.0 holes in the valence band or near it. Electrons or holes crowd the band of so small a cell, and an estimate of that, 0.22 eV, has been taken off the energy. Even so, the vacancy's energy can lie 0.5 eV from a lone one's.", "A learned potential (PET-OMat) gave DFT its first guess, and found no other low minimum by pushing the atoms around this vacancy. Four further starting structures for DFT had a new bond between two of the vacancy's anions. Those gave no clearly lower form.", "The remaining notes are on the crystal's structure and ground state.", "At its size, the gap in r²SCAN is typically 20 to 40% too narrow, by our tests, and can be under half the real one."]}, "run_times": {"this_property": ["The learned potential PET-OMat, relaxations of a supercell with a vacancy (83 atoms, 1 defect position): 51 s on 16 vCPUs (AMD EPYC).", "r²SCAN relaxation in a fixed cell, 6 runs (6 k-points): from 46 s (84 atoms, 5 steps) to 90 s (83 atoms, 9 steps) on 16 vCPUs (AMD EPYC), summing to 7.3 min.", "r²SCAN single point, 13 runs: from 33 s (28 atoms, 72 k-points) to 1.9 min (83 atoms, 6 k-points, spin-polarised) on 16 vCPUs (AMD EPYC), summing to 18 min.", "r²SCAN single point (28 atoms, 18 k-points): 18 s on 4 vCPUs (AMD EPYC).", "Together these used 7.1 vCPU-hours.", "Its runs, timed or not, include those on the perfect crystal, but not any shared ones behind its element's energy."]}}